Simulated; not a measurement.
{"material": "amorphous In₆₆Al₁₆Ga₁₁Sn₇ oxide", "nominal_atomic_percent": {"Al": 6.31, "Ga": 4.34, "In": 26.04, "O": 60.55, "Sn": 2.76}, "how_its_cells_were_made": "The learned potential PET-MAD-S 1.6 cooled 6 melts of about 100 atoms (starting temperature 3200 to 3600 K) at 69 to 79 K/ps, with its pressure corrected to DFT's, to 45% of their starting temperature, and then to 300 K in a few ps. VASP, in r²SCAN+rVV10 without spin, then relaxed each glass's atoms and volume at 0 K. Springs kept the hot anions from pairing. So fast a quench leaves more disorder than a real glass has, and the composition may really crystallise or unmix.", "cell": "Number 1 of 6. One cell's values scatter about the glass's.", "atoms_in_the_cell": {"Al": 6, "Ga": 4, "In": 26, "O": 60, "Sn": 3}, "structure": {"method": "A learned potential's quench, last relaxed in r²SCAN+rVV10 by our DFT code.", "cubic_cell_side_angstrom": 10.847, "positions_angstrom": {"Al": [[9.5, 10.13, 0.89], [7.8, 6.73, 4.41], [7.28, 0.41, 7.81], [5.54, 4.51, 5.0], [6.45, 9.19, 5.89], [9.9, 0.61, 9.3]], "Ga": [[0.58, 6.13, 8.28], [5.55, 1.04, 5.4], [5.46, 6.12, 2.28], [8.9, 2.21, 1.63]], "In": [[2.53, 1.38, 3.89], [3.94, 8.3, 7.27], [3.61, 10.6, 1.24], [2.73, 4.06, 5.72], [1.29, 8.99, 5.3], [3.0, 6.88, 3.75], [8.81, 5.05, 2.12], [5.56, 2.25, 2.57], [3.05, 0.48, 7.03], [8.18, 3.24, 5.06], [3.27, 7.03, 10.75], [1.13, 9.2, 9.67], [5.92, 8.58, 9.98], [5.25, 3.09, 8.17], [1.56, 3.18, 8.74], [6.26, 5.11, 10.35], [10.39, 7.86, 2.51], [8.86, 10.59, 3.98], [10.75, 5.61, 5.42], [5.89, 9.37, 2.95], [7.25, 6.35, 7.45], [8.65, 3.38, 9.25], [10.82, 1.79, 6.21], [0.68, 1.61, 1.08], [9.2, 6.94, 10.38], [0.75, 4.72, 0.57]], "O": [[7.31, 7.18, 9.5], [8.4, 10.64, 10.47], [2.69, 5.37, 1.07], [10.6, 3.4, 1.86], [4.63, 4.38, 6.48], [1.88, 0.41, 2.21], [2.76, 9.06, 0.19], [3.32, 2.2, 8.14], [0.2, 0.05, 10.62], [10.05, 9.35, 5.19], [1.74, 5.44, 4.5], [7.24, 6.32, 2.7], [8.57, 7.11, 6.07], [9.67, 6.87, 8.4], [3.85, 1.75, 5.46], [1.58, 4.81, 7.36], [8.19, 3.32, 2.96], [4.95, 10.19, 6.31], [6.36, 1.68, 6.96], [8.29, 4.93, 0.02], [4.6, 1.52, 0.46], [7.04, 4.53, 8.32], [4.59, 0.23, 3.08], [5.91, 7.76, 6.83], [4.36, 4.31, 9.75], [0.47, 7.36, 6.59], [6.86, 8.25, 4.42], [9.57, 2.15, 10.65], [4.49, 7.8, 2.63], [10.3, 9.79, 8.41], [8.75, 9.22, 2.37], [9.76, 3.94, 6.22], [6.79, 10.72, 4.55], [0.41, 1.55, 8.22], [8.69, 1.38, 8.22], [10.81, 4.56, 9.43], [3.11, 8.05, 5.46], [9.52, 6.31, 3.83], [1.94, 2.93, 10.81], [4.61, 5.39, 3.83], [3.5, 2.86, 2.6], [6.12, 10.55, 9.03], [10.31, 6.2, 1.22], [6.68, 2.52, 9.79], [7.81, 9.77, 6.94], [5.76, 9.82, 0.83], [9.82, 0.64, 2.13], [7.2, 1.34, 1.67], [1.54, 0.19, 5.53], [5.57, 4.22, 1.45], [7.13, 5.21, 5.26], [1.43, 7.05, 9.62], [2.44, 9.61, 7.98], [5.35, 6.71, 0.49], [4.39, 7.53, 9.08], [1.32, 2.77, 4.98], [10.25, 8.58, 0.37], [9.15, 1.41, 5.12], [1.35, 8.18, 3.33], [6.09, 2.83, 4.54]], "Sn": [[3.76, 3.54, 0.7], [9.57, 8.57, 7.02], [6.53, 0.75, 10.72]]}}, "density": {"method": "The volume that VASP's r²SCAN+rVV10 gave after the learned potential's quench.", "known_error": "It was 4% from the measured density (root mean square) in 45 oxide glasses and dense films.", "g_per_cm3": 6.17}, "thermal_conductivity": {"method": "Calculated by the harmonic theory of Allen and Feldman, in r²SCAN+rVV10 without spin, by our plane-wave PAW DFT code. That relaxed the cell's atoms again at its volume, to 0.003 eV/Å, and found its force constants by perturbation theory, at 500 eV and Γ. They were interpolated to 4×4×4 wavevectors, with the long-ranged forces of the Born charges. A mode's diffusivity sums its couplings to the others by the heat flux, and we gave that sum's delta function a Gaussian's standard deviation of 1.1 meV, which is four spacings of the lower half of the modes. The modes have Bose–Einstein statistics, and the structure is frozen at every temperature. Anharmonicity, the long free paths of sound waves, any electrons' heat and a film's interfaces are left out.", "known_error": "It usually reads low, and it failed its check on films. For about 55 bulk oxide glasses at room temperature, it gave a median 0.8 of the measured value, and 0.65 to 1.1 for eight in ten. About a quarter of those were measured as diffusivities, which we multiplied by our own heat capacities. For 19 oxide and nitride films the median was 0.8 too, but that range was 0.5 to 1.6, and it predicted the changes between one laboratory's films no better than assuming none. In–Zn and In–Ga–Zn oxides read 0.45 to 0.75, and no oxide of Hf or Zr could be checked. Other temperatures are nearly unchecked, and the cold values can be much lower still, as Si₃N₄'s was at 100 K.", "at_300_k_w_per_m_k": 0.722, "along_x_y_and_z_at_300_k_w_per_m_k": [0.714, 0.726, 0.725], "by_temperature_w_per_m_k": {"100 K": 0.394, "150 K": 0.521, "200 K": 0.612, "250 K": 0.677, "300 K": 0.722, "400 K": 0.777, "500 K": 0.807, "600 K": 0.825}}, "dielectric_response": {"method": "Perturbation theory in r²SCAN+rVV10 by our DFT code, on a shifted 2×2×2 mesh, with the ions' part from the harmonic modes at Γ. One soft mode can dominate that part in a cell.", "known_error": "These weren't themselves checked against measurements. In 356 oxide cells both constants were a median 2% above those of a method in VASP, whose static constant erred by about 25% against measured oxides. That one was 1.6 to 1.8 times too high for five of nine films with much La or Zr, and only 0.4 to 0.6 of the four highest measured constants, those of Nb₂O₅, SrTa₂O₆, LaLuO₃ and a bismuth borate.", "electronic_dielectric_constant": 4.1, "static_dielectric_constant": 14.8, "mean_born_charges_e": {"Al": 2.9, "Ga": 3.04, "In": 3.21, "O": -2.08, "Sn": 3.95}}, "run_times": ["r²SCAN+rVV10 relaxation, perturbation theory with a field and Allen–Feldman sums in our DFT code (99 atoms): 577 s on 16 vCPUs (AMD EPYC)."]}